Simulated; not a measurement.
{"material": "NbRh₃ on Ge(001)", "family": "metallic compounds on silicon and germanium", "design": {"semiconductor": "Ge", "face": "(001)", "contact": "NbRh3"}, "name": "NbRh₃ on Ge(001)", "semiconductor": "Ge", "semiconductor_face": "(001)", "contact": "NbRh3", "contact_structure": "relaxed from COD 1539040", "contact_space_group": "Pm-3m", "spin": "none, so any magnetic order is left out", "terminating_element": null, "segregated_element": null, "method": "Periodic cells of alternating semiconductor and contact, each with two interfaces and its own orientation of the contact, which takes the strain. The learned potential PET-MAD chose each cell's endings and arrangement. Our DFT code then relaxed all but the semiconductor's middle in r²SCAN (PAW, 480 eV). A barrier joins r²SCAN's Fermi level to the bulk's HSE06 band edges through the electrostatic potential in that middle, with spin–orbit coupling in the valence edge. It and the interface energy are means of the cell's two interfaces. The interface energy is against the bulk semiconductor and the strained contact, whose strain energy is the learned potential's, at the chemical potentials given, which are in the middle of any range that is left free, and against the pure element for any added atoms. That with no reservoir has each cell at the potentials that favour it least, of those that the two crystals allow. A relaxation has settled once its forces are under 0.12 eV/Å and the next step promises under 0.03 eV, or once they are under 0.35 eV/Å and two steps have gained under 0.03 eV.", "check_against_measurements": {"summary": "This method failed its comparison with measurements on such contacts. Against published barriers of 12 compound contacts on Si and Ge, half of them sputtered nitrides and most with one reading, it was 0.30 eV off (root mean square). The difference between two contacts was 0.36 eV off, which is worse than the 0.26 eV of predicting none, and had the right sign in only 7 of 18 pairs that differ by 0.2 eV or more. Three of the nitrides, including the worst miss, had an amorphous layer at the interface, which the calculation lacks, but it fails without them too. SiGe and interface energies are unchecked. So these values are this method's, and aren't known to be a real contact's.", "properties": {}}, "known_limit": "In the comparison with measurements, six of the seven contacts on Ge whose electron barriers were calculated under 0.35 eV measure 0.49 to 0.60 eV. So a low calculated electron barrier on Ge, or a high one for holes, is probably not a real contact's.", "notes": ["every interface is clean and at 0 K; the search lets the outer 3 to 4 Å of each crystal mix, which for a reactive metal can take up most or all of the contact, as that may be only 11 Å thick", "the search is short and can miss the lowest arrangement, and the barriers have no image lowering or band bending", "the k-mesh is shifted to leave out the zone's centre, so states at a band's very edge aren't sampled; a negative barrier means that the Fermi level lies in the band, and its size is rough", "VASP supplied the band edges' small steps from the k-mesh to the true extrema, and the spin–orbit shift"], "caution": "Some of these results are doubtful; see the notes after them.", "electron_barrier_eV": 0.54, "hole_barrier_eV": 0.12, "hse06_band_gap_eV": 0.65, "interface_energy_J_per_m2": 0.45, "interface_energy_with_no_reservoir_J_per_m2": 0.79, "values_are": "means over the cells", "cells_without_a_result": 0, "barrier_standard_error_eV": 0.07, "barrier_standard_error_is": "from the 0.14 eV by which such a contact's cells usually scatter", "chemical_potentials_against_the_elements_eV": {"Ge": 0.0, "Nb": -1.15, "Rh": -0.38}, "cells": [{"contact_face": "(110)", "contact_strains_percent": [3.8, -2.1], "area_angstrom2": 64.4, "formula": "Ge66Nb15Rh53", "electron_barrier_eV": 0.62, "hole_barrier_eV": 0.03, "interface_energy_J_per_m2": 0.54, "depth_of_the_deepest_atom_whose_bonding_differs_from_the_bulks_angstrom": 5.6, "k_mesh": [6, 2, 1], "largest_force_eV_per_angstrom": 0.078, "relaxation_settled": true, "thickest_mixed_layer_angstrom": 2.3, "contact_atoms": 68, "contact_atoms_over_3.6_angstrom_from_the_semiconductors": 40, "structure_from_the_learned_potential": {"lattice_angstrom": [[4.013, 4.013, 0.0], [-8.027, 8.027, 0.0], [0.491, -4.244, 38.28]], "species": ["Rh", "Rh", "Rh", "Rh", "Rh", "Rh", "Rh", "Rh", "Rh", "Nb", "Nb", "Nb", "Rh", "Rh", "Rh", "Rh", "Rh", "Rh", "Ge", "Ge", "Ge", "Rh", "Ge", "Ge", "Ge", "Ge", "Rh", "Ge", "Ge", "Ge", "Ge", "Ge", "Ge", "Ge", "Ge", "Ge", "Ge", "Ge", "Ge", "Ge", "Ge", "Ge", "Ge", "Ge", "Ge", "Ge", "Ge", "Ge", "Ge", "Ge", "Ge", "Ge", "Ge", "Ge", "Ge", "Ge", "Ge", "Ge", "Ge", "Ge", "Ge", "Ge", "Ge", "Ge", "Ge", "Ge", "Ge", "Ge", "Ge", "Ge", "Ge", "Ge", "Ge", "Ge", "Ge", "Ge", "Ge", "Ge", "Ge", "Rh", "Ge", "Ge", "Ge", "Ge", "Ge", "Ge", "Rh", "Rh", "Rh", "Rh", "Rh", "Ge", "Rh", "Rh", "Rh", "Nb", "Nb", "Nb", "Rh", "Rh", "Rh", "Rh", "Rh", "Rh", "Nb", "Nb", "Nb", "Rh", "Rh", "Rh", "Rh", "Rh", "Rh", "Rh", "Rh", "Rh", "Nb", "Nb", "Nb", "Rh", "Rh", "Rh", "Rh", "Rh", "Rh", "Rh", "Rh", "Rh", "Nb", "Nb", "Nb", "Rh", "Rh", "Rh"], "cartesian_positions_angstrom": [[-3.757, 5.708, -13.771], [0.923, 5.026, -13.772], [-6.424, 8.382, -13.75], [-4.417, 10.354, -13.747], [-1.064, 3.02, -13.744], [-1.766, 7.708, -13.719], [3.269, 4.669, -12.469], [0.593, 7.371, -12.461], [-2.081, 10.068, -12.425], [1.294, 2.735, -12.397], [-1.41, 5.347, -12.399], [-4.131, 8.02, -12.358], [-3.725, 5.633, -11.062], [0.954, 5.107, -11.019], [-6.505, 8.495, -10.954], [-1.035, 2.974, -10.966], [-4.361, 10.351, -10.944], [-1.74, 7.705, -10.932], [3.103, 4.523, -9.997], [-5.972, 6.235, -9.943], [0.637, 7.373, -9.955], [-4.2, 7.872, -9.484], [-2.244, 5.978, -9.206], [-0.26, 4.301, -9.132], [-5.708, 9.777, -8.964], [-2.052, 8.421, -8.252], [-0.002, 1.908, -8.276], [-3.815, 4.005, -7.292], [3.178, 3.84, -7.223], [-4.24, 8.035, -7.038], [0.708, 4.037, -6.846], [0.001, 1.931, -5.721], [0.017, 6.101, -5.695], [-3.997, 5.972, -5.71], [-4.045, 10.063, -5.687], [-2.007, 10.033, -4.257], [2.007, 2.007, -4.257], [2.007, 6.02, -4.257], [-2.007, 6.02, -4.257], [-6.02, 8.027, -2.838], [2.007, 4.013, -2.838], [-2.007, 4.013, -2.838], [-2.007, 8.027, -2.838], [0.0, 8.027, -1.419], [-4.013, 8.027, -1.419], [4.013, 4.013, -1.419], [0.0, 4.013, -1.419], [-4.013, 6.02, 0.0], [-4.013, 10.033, 0.0], [0.0, 2.007, 0.0], [0.0, 6.02, 0.0], [2.007, 6.02, 1.419], [-2.007, 6.02, 1.419], [-2.007, 10.033, 1.419], [2.007, 2.007, 1.419], [-2.007, 4.013, 2.838], [-2.007, 8.027, 2.838], [-6.02, 8.027, 2.838], [2.007, 4.013, 2.838], [4.013, 4.013, 4.257], [0.0, 4.013, 4.257], [0.0, 8.027, 4.257], [-4.013, 8.027, 4.257], [0.016, 2.004, 5.701], [-0.036, 6.028, 5.641], [-4.039, 6.017, 5.739], [-3.984, 10.027, 5.662], [1.946, 6.043, 7.046], [-5.946, 10.009, 7.101], [-1.982, 6.0, 7.133], [-2.064, 10.05, 7.197], [2.002, 4.04, 8.447], [-2.029, 7.991, 8.576], [-1.942, 3.969, 8.561], [-6.054, 8.076, 8.659], [-0.13, 0.825, 9.817], [0.12, 3.335, 9.871], [-3.984, 4.184, 9.878], [-4.021, 7.67, 10.0], [-4.13, 5.88, 11.628], [0.302, 7.377, 12.191], [-0.872, 0.983, 12.223], [-4.368, 8.678, 12.26], [-6.42, 6.526, 12.3], [-1.66, 5.567, 12.304], [0.971, 3.106, 12.33], [-1.323, 3.348, 13.426], [-6.597, 8.797, 13.439], [0.84, 5.326, 13.481], [-4.662, 10.888, 13.504], [-1.696, 8.373, 13.541], [-3.623, 6.481, 13.941], [-1.513, 5.748, 14.86], [-4.27, 8.566, 14.901], [1.041, 3.082, 14.984], [-0.913, 1.13, 15.044], [-3.591, 3.704, 15.049], [-6.368, 6.5, 15.099], [-1.923, 8.121, 16.293], [-1.26, 3.474, 16.303], [-6.585, 8.816, 16.308], [0.761, 5.457, 16.304], [-4.622, 10.844, 16.321], [-3.949, 6.102, 16.344], [-4.252, 8.481, 17.683], [1.055, 3.107, 17.71], [-1.587, 5.806, 17.701], [-6.277, 6.463, 17.7], [-0.917, 1.13, 17.7], [-3.6, 3.786, 17.684], [-1.926, 8.133, 19.052], [-4.607, 10.817, 19.056], [0.747, 5.461, 19.051], [-3.932, 6.129, 19.069], [-6.602, 8.806, 19.051], [-1.265, 3.463, 19.055], [-6.278, 6.467, 20.439], [-0.92, 1.121, 20.433], [-3.603, 3.79, 20.446], [-4.266, 8.477, 20.419], [1.082, 3.122, 20.429], [-1.591, 5.8, 20.423], [-3.934, 6.132, 21.792], [-6.613, 8.803, 21.779], [-1.26, 3.456, 21.794], [-1.923, 8.144, 21.79], [-4.598, 10.82, 21.792], [0.756, 5.467, 21.781], [-4.272, 8.468, 23.142], [1.079, 3.129, 23.151], [-1.586, 5.805, 23.158], [-6.27, 6.467, 23.179], [-0.925, 1.124, 23.182], [-3.596, 3.795, 23.164]]}, "structure_relaxed_in_r2scan": {"lattice_angstrom": [[4.013, 4.013, 0.0], [-8.027, 8.027, 0.0], [0.487, -4.26, 38.241]], "species": ["Rh", "Rh", "Rh", "Rh", "Rh", "Rh", "Rh", "Rh", "Rh", "Nb", "Nb", "Nb", "Rh", "Rh", "Rh", "Rh", "Rh", "Rh", "Ge", "Ge", "Ge", "Rh", "Ge", "Ge", "Ge", "Ge", "Rh", "Ge", "Ge", "Ge", "Ge", "Ge", "Ge", "Ge", "Ge", "Ge", "Ge", "Ge", "Ge", "Ge", "Ge", "Ge", "Ge", "Ge", "Ge", "Ge", "Ge", "Ge", "Ge", "Ge", "Ge", "Ge", "Ge", "Ge", "Ge", "Ge", "Ge", "Ge", "Ge", "Ge", "Ge", "Ge", "Ge", "Ge", "Ge", "Ge", "Ge", "Ge", "Ge", "Ge", "Ge", "Ge", "Ge", "Ge", "Ge", "Ge", "Ge", "Ge", "Ge", "Rh", "Ge", "Ge", "Ge", "Ge", "Ge", "Ge", "Rh", "Rh", "Rh", "Rh", "Rh", "Ge", "Rh", "Rh", "Rh", "Nb", "Nb", "Nb", "Rh", "Rh", "Rh", "Rh", "Rh", "Rh", "Nb", "Nb", "Nb", "Rh", "Rh", "Rh", "Rh", "Rh", "Rh", "Rh", "Rh", "Rh", "Nb", "Nb", "Nb", "Rh", "Rh", "Rh", "Rh", "Rh", "Rh", "Rh", "Rh", "Rh", "Nb", "Nb", "Nb", "Rh", "Rh", "Rh"], "cartesian_positions_angstrom": [[-3.77, 5.722, -13.762], [0.921, 5.035, -13.753], [-6.435, 8.398, -13.739], [-4.416, 10.381, -13.756], [-1.057, 3.039, -13.728], [-1.76, 7.727, -13.71], [3.259, 4.69, -12.464], [0.616, 7.391, -12.449], [-2.09, 10.075, -12.437], [1.307, 2.745, -12.434], [-1.424, 5.361, -12.458], [-4.118, 8.033, -12.375], [-3.712, 5.657, -11.054], [0.913, 5.134, -10.986], [-6.534, 8.557, -10.931], [-1.012, 2.946, -10.923], [-4.37, 10.364, -10.96], [-1.735, 7.7, -10.946], [3.081, 4.53, -9.99], [-5.978, 6.231, -9.968], [0.676, 7.425, -9.933], [-4.215, 7.914, -9.512], [-2.173, 5.968, -9.231], [-0.256, 4.289, -9.086], [-5.679, 9.795, -8.904], [-2.058, 8.388, -8.241], [-0.004, 1.896, -8.232], [-3.812, 4.01, -7.302], [3.141, 3.814, -7.19], [-4.221, 8.021, -7.031], [0.696, 4.042, -6.782], [0.01, 1.934, -5.704], [0.002, 6.125, -5.686], [-4.002, 5.965, -5.71], [-4.048, 10.04, -5.675], [-2.007, 10.033, -4.257], [2.007, 2.007, -4.257], [2.007, 6.02, -4.257], [-2.007, 6.02, -4.257], [-6.02, 8.027, -2.838], [2.007, 4.013, -2.838], [-2.007, 4.013, -2.838], [-2.007, 8.027, -2.838], [0.0, 8.027, -1.419], [-4.013, 8.027, -1.419], [4.013, 4.013, -1.419], [0.0, 4.013, -1.419], [-4.013, 6.02, 0.0], [-4.013, 10.033, 0.0], [0.0, 2.007, 0.0], [0.0, 6.02, 0.0], [2.007, 6.02, 1.419], [-2.007, 6.02, 1.419], [-2.007, 10.033, 1.419], [2.007, 2.007, 1.419], [-2.007, 4.013, 2.838], [-2.007, 8.027, 2.838], [-6.02, 8.027, 2.838], [2.007, 4.013, 2.838], [4.013, 4.013, 4.257], [0.0, 4.013, 4.257], [0.0, 8.027, 4.257], [-4.013, 8.027, 4.257], [0.018, 2.005, 5.704], [-0.028, 6.034, 5.646], [-4.026, 6.017, 5.738], [-3.978, 10.022, 5.661], [1.961, 6.046, 7.052], [-5.945, 10.008, 7.098], [-1.977, 5.995, 7.14], [-2.045, 10.058, 7.187], [2.015, 4.036, 8.437], [-2.017, 8.002, 8.578], [-1.921, 3.967, 8.584], [-6.049, 8.073, 8.664], [-0.137, 0.826, 9.817], [0.169, 3.307, 9.855], [-3.973, 4.177, 9.882], [-4.008, 7.69, 9.99], [-4.122, 5.898, 11.599], [0.312, 7.392, 12.211], [-0.896, 1.014, 12.221], [-4.396, 8.724, 12.23], [-6.427, 6.527, 12.263], [-1.658, 5.588, 12.304], [0.969, 3.102, 12.32], [-1.365, 3.372, 13.407], [-6.618, 8.772, 13.423], [0.828, 5.322, 13.466], [-4.695, 10.896, 13.481], [-1.696, 8.371, 13.534], [-3.658, 6.446, 13.923], [-1.53, 5.779, 14.847], [-4.259, 8.548, 14.857], [1.016, 3.067, 14.955], [-0.929, 1.117, 15.054], [-3.571, 3.708, 15.048], [-6.375, 6.518, 15.081], [-1.926, 8.127, 16.273], [-1.267, 3.477, 16.285], [-6.586, 8.806, 16.28], [0.742, 5.464, 16.277], [-4.628, 10.818, 16.285], [-3.936, 6.128, 16.333], [-4.26, 8.474, 17.679], [1.056, 3.108, 17.682], [-1.594, 5.807, 17.684], [-6.277, 6.462, 17.678], [-0.924, 1.115, 17.684], [-3.605, 3.79, 17.67], [-1.923, 8.145, 19.034], [-4.615, 10.818, 19.031], [0.751, 5.459, 19.029], [-3.948, 6.122, 19.053], [-6.608, 8.811, 19.024], [-1.255, 3.46, 19.027], [-6.287, 6.467, 20.405], [-0.924, 1.123, 20.402], [-3.598, 3.785, 20.415], [-4.275, 8.466, 20.393], [1.082, 3.123, 20.403], [-1.598, 5.799, 20.39], [-3.943, 6.131, 21.773], [-6.621, 8.802, 21.763], [-1.257, 3.46, 21.777], [-1.923, 8.142, 21.766], [-4.601, 10.821, 21.766], [0.748, 5.461, 21.765], [-4.269, 8.468, 23.109], [1.082, 3.121, 23.124], [-1.597, 5.809, 23.103], [-6.279, 6.464, 23.132], [-0.931, 1.121, 23.142], [-3.596, 3.794, 23.119]]}}, {"contact_face": "(100)", "contact_strains_percent": [3.8, 3.8], "area_angstrom2": 64.4, "formula": "Ge60Nb12Rh44", "electron_barrier_eV": 0.42, "hole_barrier_eV": 0.24, "interface_energy_J_per_m2": 0.24, "k_mesh": [4, 4, 1], "largest_force_eV_per_angstrom": 0.047, "relaxation_settled": true, "thickest_mixed_layer_angstrom": 0.0, "contact_atoms": 56, "contact_atoms_over_3.6_angstrom_from_the_semiconductors": 32, "structure_from_the_learned_potential": {"lattice_angstrom": [[8.027, 0.0, 0.0], [0.0, 8.027, 0.0], [-2.017, -2.009, 34.007]], "species": ["Rh", "Rh", "Rh", "Rh", "Nb", "Nb", "Nb", "Nb", "Rh", "Rh", "Rh", "Rh", "Rh", "Rh", "Rh", "Rh", "Ge", "Ge", "Ge", "Ge", "Ge", "Ge", "Ge", "Ge", "Ge", "Ge", "Ge", "Ge", "Ge", "Ge", "Ge", "Ge", "Ge", "Ge", "Ge", "Ge", "Ge", "Ge", "Ge", "Ge", "Ge", "Ge", "Ge", "Ge", "Ge", "Ge", "Ge", "Ge", "Ge", "Ge", "Ge", "Ge", "Ge", "Ge", "Ge", "Ge", "Ge", "Ge", "Ge", "Ge", "Ge", "Ge", "Ge", "Ge", "Ge", "Ge", "Ge", "Ge", "Ge", "Ge", "Ge", "Ge", "Ge", "Ge", "Ge", "Ge", "Rh", "Rh", "Rh", "Rh", "Rh", "Rh", "Rh", "Rh", "Nb", "Nb", "Nb", "Nb", "Rh", "Rh", "Rh", "Rh", "Rh", "Rh", "Rh", "Rh", "Rh", "Rh", "Rh", "Rh", "Nb", "Nb", "Nb", "Nb", "Rh", "Rh", "Rh", "Rh", "Rh", "Rh", "Rh", "Rh", "Rh", "Rh", "Rh", "Rh"], "cartesian_positions_angstrom": [[2.01, 6.023, -13.303], [2.009, 2.008, -13.303], [6.022, 6.022, -13.303], [6.024, 2.009, -13.303], [4.014, 4.019, -13.228], [8.027, 8.033, -13.227], [8.025, 4.016, -13.227], [4.012, 8.029, -13.227], [8.028, 6.023, -11.456], [4.015, 2.01, -11.456], [8.028, 2.01, -11.454], [4.015, 6.024, -11.454], [2.008, 4.016, -11.426], [6.022, 4.016, -11.424], [6.022, 8.029, -11.426], [2.008, 8.029, -11.424], [2.007, 6.022, -9.985], [2.009, 2.01, -9.985], [6.02, 2.009, -9.985], [6.022, 6.024, -9.985], [6.029, 4.017, -8.529], [2.015, 8.03, -8.53], [2.015, 4.017, -8.528], [6.029, 8.03, -8.529], [4.021, 8.031, -7.119], [8.035, 8.031, -7.12], [8.035, 4.017, -7.119], [4.022, 4.017, -7.119], [4.014, 6.024, -5.688], [4.014, 2.01, -5.688], [0.001, 6.024, -5.689], [0.001, 2.01, -5.688], [6.02, 2.007, -4.257], [6.02, 6.02, -4.257], [2.007, 2.007, -4.257], [2.007, 6.02, -4.257], [6.02, 4.013, -2.838], [6.02, 8.027, -2.838], [2.007, 4.013, -2.838], [2.007, 8.027, -2.838], [0.0, 0.0, -1.419], [0.0, 4.013, -1.419], [4.013, 0.0, -1.419], [4.013, 4.013, -1.419], [0.0, 2.007, 0.0], [0.0, 6.02, 0.0], [4.013, 2.007, 0.0], [4.013, 6.02, 0.0], [2.007, 6.02, 1.419], [2.007, 2.007, 1.419], [6.02, 6.02, 1.419], [6.02, 2.007, 1.419], [2.007, 8.027, 2.838], [2.007, 4.013, 2.838], [6.02, 8.027, 2.838], [6.02, 4.013, 2.838], [4.013, 4.013, 4.257], [4.013, 0.0, 4.257], [8.027, 4.013, 4.257], [8.027, 0.0, 4.257], [4.01, 6.019, 5.688], [4.01, 2.006, 5.688], [8.023, 6.019, 5.688], [8.023, 2.006, 5.688], [6.015, 1.999, 7.119], [2.002, 6.012, 7.119], [2.002, 1.998, 7.119], [6.015, 6.012, 7.119], [6.014, 8.018, 8.529], [2.001, 4.004, 8.529], [2.001, 8.018, 8.53], [6.014, 4.004, 8.53], [4.002, 4.011, 9.985], [8.018, 4.011, 9.985], [4.004, 8.024, 9.985], [8.016, 8.024, 9.985], [6.009, 4.012, 11.417], [1.996, 8.025, 11.417], [1.996, 4.012, 11.42], [6.009, 8.025, 11.42], [4.003, 6.017, 11.453], [8.016, 2.004, 11.453], [4.003, 2.004, 11.454], [8.016, 6.017, 11.454], [6.007, 6.018, 13.224], [1.994, 2.005, 13.224], [6.008, 2.008, 13.224], [1.994, 6.021, 13.224], [4.005, 4.012, 13.303], [8.016, 4.012, 13.303], [4.003, 8.025, 13.303], [8.018, 8.025, 13.303], [1.998, 4.012, 15.155], [1.998, 8.025, 15.156], [6.011, 4.012, 15.156], [6.011, 8.025, 15.155], [4.003, 2.006, 15.161], [4.003, 6.019, 15.161], [8.016, 2.006, 15.161], [8.016, 6.019, 15.161], [1.995, 2.008, 17.002], [1.995, 6.021, 17.002], [6.008, 2.008, 17.002], [6.008, 6.021, 17.002], [4.004, 4.013, 17.003], [4.004, 8.027, 17.003], [8.018, 4.013, 17.003], [8.018, 8.027, 17.003], [1.999, 4.013, 18.845], [1.999, 8.026, 18.846], [6.012, 4.013, 18.846], [6.012, 8.026, 18.845], [4.003, 2.006, 18.849], [4.003, 6.02, 18.849], [8.016, 2.006, 18.85], [8.016, 6.02, 18.849]]}, "structure_relaxed_in_r2scan": {"lattice_angstrom": [[8.027, 0.0, 0.0], [0.0, 8.027, 0.0], [-2.018, -2.009, 33.941]], "species": ["Rh", "Rh", "Rh", "Rh", "Nb", "Nb", "Nb", "Nb", "Rh", "Rh", "Rh", "Rh", "Rh", "Rh", "Rh", "Rh", "Ge", "Ge", "Ge", "Ge", "Ge", "Ge", "Ge", "Ge", "Ge", "Ge", "Ge", "Ge", "Ge", "Ge", "Ge", "Ge", "Ge", "Ge", "Ge", "Ge", "Ge", "Ge", "Ge", "Ge", "Ge", "Ge", "Ge", "Ge", "Ge", "Ge", "Ge", "Ge", "Ge", "Ge", "Ge", "Ge", "Ge", "Ge", "Ge", "Ge", "Ge", "Ge", "Ge", "Ge", "Ge", "Ge", "Ge", "Ge", "Ge", "Ge", "Ge", "Ge", "Ge", "Ge", "Ge", "Ge", "Ge", "Ge", "Ge", "Ge", "Rh", "Rh", "Rh", "Rh", "Rh", "Rh", "Rh", "Rh", "Nb", "Nb", "Nb", "Nb", "Rh", "Rh", "Rh", "Rh", "Rh", "Rh", "Rh", "Rh", "Rh", "Rh", "Rh", "Rh", "Nb", "Nb", "Nb", "Nb", "Rh", "Rh", "Rh", "Rh", "Rh", "Rh", "Rh", "Rh", "Rh", "Rh", "Rh", "Rh"], "cartesian_positions_angstrom": [[2.009, 6.021, -13.276], [2.009, 2.008, -13.276], [6.022, 6.021, -13.276], [6.023, 2.008, -13.276], [4.015, 4.015, -13.17], [8.028, 8.029, -13.17], [8.029, 4.015, -13.17], [4.015, 8.028, -13.17], [8.029, 6.023, -11.45], [4.016, 2.009, -11.45], [8.029, 2.009, -11.45], [4.016, 6.022, -11.45], [2.009, 4.016, -11.413], [6.022, 4.016, -11.413], [6.022, 8.029, -11.413], [2.009, 8.029, -11.413], [2.009, 6.022, -9.976], [2.009, 2.009, -9.976], [6.022, 2.009, -9.976], [6.022, 6.022, -9.976], [6.022, 4.016, -8.538], [2.009, 8.029, -8.538], [2.009, 4.016, -8.538], [6.022, 8.029, -8.538], [4.016, 8.028, -7.125], [8.029, 8.028, -7.125], [8.029, 4.015, -7.125], [4.016, 4.015, -7.125], [4.013, 6.021, -5.694], [4.013, 2.008, -5.694], [0.0, 6.021, -5.694], [0.0, 2.008, -5.694], [6.02, 2.007, -4.257], [6.02, 6.02, -4.257], [2.007, 2.007, -4.257], [2.007, 6.02, -4.257], [6.02, 4.013, -2.838], [6.02, 8.027, -2.838], [2.007, 4.013, -2.838], [2.007, 8.027, -2.838], [0.0, 0.0, -1.419], [0.0, 4.013, -1.419], [4.013, 0.0, -1.419], [4.013, 4.013, -1.419], [0.0, 2.007, 0.0], [0.0, 6.02, 0.0], [4.013, 2.007, 0.0], [4.013, 6.02, 0.0], [2.007, 6.02, 1.419], [2.007, 2.007, 1.419], [6.02, 6.02, 1.419], [6.02, 2.007, 1.419], [2.007, 8.027, 2.838], [2.007, 4.013, 2.838], [6.02, 8.027, 2.838], [6.02, 4.013, 2.838], [4.013, 4.013, 4.257], [4.013, 0.0, 4.257], [8.027, 4.013, 4.257], [8.027, 0.0, 4.257], [4.011, 6.02, 5.696], [4.011, 2.007, 5.696], [8.024, 6.02, 5.697], [8.024, 2.007, 5.697], [6.017, 2.006, 7.129], [2.004, 6.019, 7.129], [2.004, 2.006, 7.129], [6.017, 6.019, 7.129], [6.013, 8.026, 8.546], [2.0, 4.012, 8.546], [2.0, 8.026, 8.546], [6.013, 4.012, 8.546], [4.005, 4.012, 9.987], [8.018, 4.012, 9.987], [4.005, 8.026, 9.987], [8.018, 8.026, 9.987], [6.011, 4.013, 11.427], [1.998, 8.026, 11.427], [1.998, 4.013, 11.427], [6.011, 8.026, 11.427], [4.004, 6.019, 11.464], [8.017, 2.006, 11.464], [4.004, 2.006, 11.464], [8.017, 6.019, 11.464], [6.011, 6.02, 13.185], [1.998, 2.007, 13.185], [6.011, 2.006, 13.185], [1.998, 6.019, 13.185], [4.005, 4.012, 13.291], [8.018, 4.012, 13.291], [4.005, 8.025, 13.291], [8.018, 8.026, 13.291], [1.998, 4.013, 15.143], [1.998, 8.026, 15.143], [6.011, 4.013, 15.143], [6.011, 8.026, 15.143], [4.004, 2.006, 15.125], [4.004, 6.019, 15.125], [8.017, 2.006, 15.125], [8.017, 6.019, 15.125], [1.997, 2.006, 16.98], [1.997, 6.02, 16.98], [6.01, 2.006, 16.98], [6.01, 6.02, 16.98], [4.005, 4.013, 16.98], [4.004, 8.026, 16.98], [8.018, 4.013, 16.98], [8.018, 8.026, 16.98], [1.998, 4.013, 18.835], [1.998, 8.026, 18.835], [6.011, 4.013, 18.835], [6.011, 8.026, 18.835], [4.004, 2.006, 18.816], [4.004, 6.02, 18.816], [8.018, 2.006, 18.816], [8.018, 6.02, 18.816]]}}, {"contact_face": "(100)", "contact_strains_percent": [3.8, 3.8], "area_angstrom2": 80.5, "formula": "Ge78Nb15Rh57", "electron_barrier_eV": 0.49, "hole_barrier_eV": 0.17, "interface_energy_J_per_m2": 0.31, "depth_of_the_deepest_atom_whose_bonding_differs_from_the_bulks_angstrom": 4.3, "k_mesh": [4, 4, 1], "largest_force_eV_per_angstrom": 0.106, "relaxation_settled": true, "thickest_mixed_layer_angstrom": 1.2, "contact_atoms": 72, "contact_atoms_over_3.6_angstrom_from_the_semiconductors": 35, "structure_from_the_learned_potential": {"lattice_angstrom": [[4.013, 8.027, 0.0], [-8.027, 4.013, 0.0], [-4.717, -2.717, 34.44]], "species": ["Rh", "Rh", "Rh", "Nb", "Rh", "Rh", "Nb", "Nb", "Nb", "Nb", "Rh", "Rh", "Rh", "Rh", "Rh", "Rh", "Rh", "Rh", "Rh", "Rh", "Ge", "Ge", "Ge", "Ge", "Ge", "Ge", "Ge", "Ge", "Rh", "Rh", "Ge", "Ge", "Ge", "Ge", "Ge", "Ge", "Ge", "Ge", "Ge", "Ge", "Ge", "Ge", "Ge", "Ge", "Ge", "Ge", "Ge", "Ge", "Ge", "Ge", "Ge", "Ge", "Ge", "Ge", "Ge", "Ge", "Ge", "Ge", "Ge", "Ge", "Ge", "Ge", "Ge", "Ge", "Ge", "Ge", "Ge", "Ge", "Ge", "Ge", "Ge", "Ge", "Ge", "Ge", "Ge", "Ge", "Ge", "Ge", "Ge", "Ge", "Ge", "Ge", "Ge", "Ge", "Ge", "Ge", "Ge", "Ge", "Ge", "Ge", "Ge", "Ge", "Ge", "Ge", "Ge", "Ge", "Ge", "Ge", "Ge", "Ge", "Rh", "Rh", "Rh", "Rh", "Rh", "Rh", "Rh", "Rh", "Rh", "Rh", "Rh", "Nb", "Rh", "Nb", "Rh", "Nb", "Nb", "Rh", "Nb", "Rh", "Rh", "Rh", "Rh", "Rh", "Rh", "Rh", "Rh", "Rh", "Rh", "Rh", "Nb", "Nb", "Nb", "Nb", "Nb", "Rh", "Rh", "Rh", "Rh", "Rh", "Rh", "Rh", "Rh", "Rh", "Rh", "Rh", "Rh", "Rh", "Rh", "Rh"], "cartesian_positions_angstrom": [[-3.726, 10.438, -14.129], [1.032, 4.054, -14.117], [-1.293, 7.208, -14.108], [-4.125, 7.664, -14.124], [-4.534, 4.776, -14.085], [-2.108, 1.634, -14.082], [-7.353, 5.209, -14.092], [-1.695, 4.456, -14.085], [1.511, 6.831, -14.088], [-0.962, 10.09, -14.049], [-5.755, 6.462, -12.342], [2.624, 5.234, -12.289], [3.141, 8.012, -12.274], [-2.541, 8.865, -12.258], [-2.91, 6.044, -12.242], [0.271, 8.471, -12.227], [-0.486, 2.803, -12.165], [-6.164, 3.678, -12.152], [-0.094, 5.671, -12.119], [-3.308, 3.252, -12.125], [-1.405, 7.309, -10.771], [-2.035, 1.439, -10.726], [-1.628, 4.376, -10.703], [-0.894, 10.075, -10.7], [-3.845, 10.158, -10.682], [-4.506, 5.172, -10.668], [1.004, 2.396, -10.266], [1.394, 5.936, -10.206], [-3.994, 7.761, -9.84], [-7.774, 4.23, -9.549], [-5.529, 3.73, -8.924], [1.815, 7.955, -8.722], [1.814, 4.065, -8.661], [-1.985, 7.121, -8.4], [-1.908, 4.617, -8.269], [-4.07, 8.002, -7.274], [3.904, 8.052, -7.19], [-0.062, 8.029, -7.119], [-3.962, 4.009, -7.067], [0.06, 4.044, -6.974], [0.005, 10.028, -5.68], [-4.061, 6.058, -5.71], [-4.008, 10.027, -5.786], [-0.012, 1.971, -5.679], [0.042, 6.073, -5.626], [2.007, 6.02, -4.257], [-2.007, 2.007, -4.257], [-2.007, 6.02, -4.257], [-2.007, 10.033, -4.257], [-6.02, 6.02, -4.257], [2.007, 8.027, -2.838], [-2.007, 4.013, -2.838], [-2.007, 8.027, -2.838], [-6.02, 4.013, -2.838], [-6.02, 8.027, -2.838], [-4.013, 8.027, -1.419], [0.0, 0.0, -1.419], [0.0, 4.013, -1.419], [0.0, 8.027, -1.419], [-4.013, 4.013, -1.419], [-4.013, 10.033, 0.0], [0.0, 2.007, 0.0], [0.0, 6.02, 0.0], [0.0, 10.033, 0.0], [-4.013, 6.02, 0.0], [-2.007, 6.02, 1.419], [-2.007, 10.033, 1.419], [-6.02, 6.02, 1.419], [2.007, 6.02, 1.419], [-2.007, 2.007, 1.419], [-2.007, 8.027, 2.838], [-6.02, 4.013, 2.838], [-6.02, 8.027, 2.838], [2.007, 8.027, 2.838], [-2.007, 4.013, 2.838], [0.0, 4.013, 4.257], [0.0, 8.027, 4.257], [-4.013, 4.013, 4.257], [-4.013, 8.027, 4.257], [0.0, 0.0, 4.257], [0.001, 6.07, 5.765], [0.005, 9.984, 5.716], [-4.04, 6.048, 5.71], [-4.036, 10.036, 5.663], [-0.03, 1.975, 5.748], [-1.753, 3.926, 7.404], [-2.053, 9.342, 6.933], [-2.077, 6.755, 7.051], [2.056, 6.669, 7.046], [-2.052, 1.245, 7.187], [-6.018, 5.985, 7.199], [-3.198, 4.054, 9.456], [-6.032, 4.54, 9.326], [-5.678, 7.349, 9.327], [-0.414, 3.894, 9.528], [-2.371, 9.73, 9.347], [-0.85, 1.006, 9.485], [0.392, 9.124, 9.466], [-2.578, 6.819, 9.507], [2.513, 6.178, 9.447], [-4.033, 8.532, 10.696], [-3.637, 11.325, 10.784], [-4.82, 2.902, 10.873], [-4.428, 5.734, 10.844], [0.797, 2.132, 10.926], [-2.027, 2.515, 11.063], [-1.218, 8.129, 11.035], [1.179, 4.925, 11.04], [-1.618, 5.309, 11.144], [1.592, 7.736, 11.088], [-6.041, 4.506, 12.825], [-2.443, 9.725, 12.873], [2.875, 6.084, 12.85], [-5.624, 7.346, 12.885], [-2.902, 6.976, 12.868], [-0.805, 0.889, 12.91], [-3.255, 4.128, 12.926], [0.357, 9.37, 12.903], [-0.013, 6.528, 12.928], [-0.39, 3.675, 12.922], [-1.638, 5.326, 14.732], [-4.034, 8.538, 14.762], [1.602, 7.728, 14.727], [-4.86, 2.912, 14.75], [0.81, 2.104, 14.749], [1.21, 4.921, 14.743], [-1.244, 8.138, 14.742], [-3.619, 11.35, 14.743], [-2.024, 2.508, 14.754], [-4.446, 5.715, 14.74], [-0.017, 6.534, 16.611], [-2.433, 9.736, 16.626], [-0.823, 0.9, 16.618], [-3.238, 4.137, 16.614], [-5.63, 7.326, 16.628], [-0.415, 3.72, 16.601], [-2.836, 6.921, 16.608], [2.794, 6.136, 16.616], [0.384, 9.32, 16.602], [-6.038, 4.521, 16.618], [-1.636, 5.323, 18.457], [-4.022, 8.534, 18.478], [1.588, 7.732, 18.484], [-4.841, 2.91, 18.449], [0.798, 2.111, 18.467], [1.182, 4.926, 18.455], [-1.222, 8.119, 18.46], [-3.632, 11.336, 18.484], [-2.029, 2.512, 18.457], [-4.433, 5.737, 18.48]]}, "structure_relaxed_in_r2scan": {"lattice_angstrom": [[4.013, 8.027, 0.0], [-8.027, 4.013, 0.0], [-4.699, -2.72, 34.44]], "species": ["Rh", "Rh", "Rh", "Nb", "Rh", "Rh", "Nb", "Nb", "Nb", "Nb", "Rh", "Rh", "Rh", "Rh", "Rh", "Rh", "Rh", "Rh", "Rh", "Rh", "Ge", "Ge", "Ge", "Ge", "Ge", "Ge", "Ge", "Ge", "Rh", "Rh", "Ge", "Ge", "Ge", "Ge", "Ge", "Ge", "Ge", "Ge", "Ge", "Ge", "Ge", "Ge", "Ge", "Ge", "Ge", "Ge", "Ge", "Ge", "Ge", "Ge", "Ge", "Ge", "Ge", "Ge", "Ge", "Ge", "Ge", "Ge", "Ge", "Ge", "Ge", "Ge", "Ge", "Ge", "Ge", "Ge", "Ge", "Ge", "Ge", "Ge", "Ge", "Ge", "Ge", "Ge", "Ge", "Ge", "Ge", "Ge", "Ge", "Ge", "Ge", "Ge", "Ge", "Ge", "Ge", "Ge", "Ge", "Ge", "Ge", "Ge", "Ge", "Ge", "Ge", "Ge", "Ge", "Ge", "Ge", "Ge", "Ge", "Ge", "Rh", "Rh", "Rh", "Rh", "Rh", "Rh", "Rh", "Rh", "Rh", "Rh", "Rh", "Nb", "Rh", "Nb", "Rh", "Nb", "Nb", "Rh", "Nb", "Rh", "Rh", "Rh", "Rh", "Rh", "Rh", "Rh", "Rh", "Rh", "Rh", "Rh", "Nb", "Nb", "Nb", "Nb", "Nb", "Rh", "Rh", "Rh", "Rh", "Rh", "Rh", "Rh", "Rh", "Rh", "Rh", "Rh", "Rh", "Rh", "Rh", "Rh"], "cartesian_positions_angstrom": [[-3.754, 10.413, -14.151], [1.022, 4.049, -14.129], [-1.33, 7.222, -14.119], [-4.169, 7.656, -14.111], [-4.524, 4.784, -14.117], [-2.15, 1.644, -14.103], [-7.36, 5.248, -14.098], [-1.718, 4.466, -14.079], [1.497, 6.836, -14.068], [-0.958, 10.053, -14.086], [-5.798, 6.416, -12.343], [2.606, 5.216, -12.284], [3.114, 8.04, -12.328], [-2.558, 8.828, -12.241], [-2.94, 6.044, -12.232], [0.242, 8.474, -12.23], [-0.528, 2.798, -12.195], [-6.164, 3.621, -12.256], [-0.128, 5.682, -12.127], [-3.338, 3.227, -12.151], [-1.41, 7.293, -10.749], [-2.045, 1.404, -10.731], [-1.672, 4.361, -10.705], [-0.93, 10.115, -10.663], [-3.849, 10.238, -10.762], [-4.573, 5.096, -10.721], [0.96, 2.405, -10.282], [1.399, 5.875, -10.201], [-3.982, 7.899, -9.756], [-7.837, 4.25, -9.527], [-5.574, 3.752, -8.853], [1.831, 7.892, -8.696], [1.825, 4.017, -8.642], [-1.938, 7.14, -8.378], [-1.905, 4.644, -8.271], [-4.023, 8.004, -7.256], [3.91, 8.043, -7.158], [-0.032, 8.028, -7.087], [-3.948, 4.016, -7.054], [0.06, 4.047, -6.969], [0.007, 10.034, -5.667], [-4.051, 6.059, -5.698], [-4.001, 10.022, -5.769], [-0.008, 1.981, -5.67], [0.042, 6.062, -5.612], [2.007, 6.02, -4.257], [-2.007, 2.007, -4.257], [-2.007, 6.02, -4.257], [-2.007, 10.033, -4.257], [-6.02, 6.02, -4.257], [2.007, 8.027, -2.838], [-2.007, 4.013, -2.838], [-2.007, 8.027, -2.838], [-6.02, 4.013, -2.838], [-6.02, 8.027, -2.838], [-4.013, 8.027, -1.419], [0.0, 0.0, -1.419], [0.0, 4.013, -1.419], [0.0, 8.027, -1.419], [-4.013, 4.013, -1.419], [-4.013, 10.033, 0.0], [0.0, 2.007, 0.0], [0.0, 6.02, 0.0], [0.0, 10.033, 0.0], [-4.013, 6.02, 0.0], [-2.007, 6.02, 1.419], [-2.007, 10.033, 1.419], [-6.02, 6.02, 1.419], [2.007, 6.02, 1.419], [-2.007, 2.007, 1.419], [-2.007, 8.027, 2.838], [-6.02, 4.013, 2.838], [-6.02, 8.027, 2.838], [2.007, 8.027, 2.838], [-2.007, 4.013, 2.838], [0.0, 4.013, 4.257], [0.0, 8.027, 4.257], [-4.013, 4.013, 4.257], [-4.013, 8.027, 4.257], [0.0, 0.0, 4.257], [-0.014, 6.07, 5.78], [0.048, 9.992, 5.725], [-4.034, 6.042, 5.715], [-4.01, 10.035, 5.651], [-0.032, 1.977, 5.756], [-1.801, 3.922, 7.303], [-2.022, 9.393, 6.944], [-2.087, 6.827, 7.036], [2.068, 6.594, 7.027], [-2.015, 1.13, 7.175], [-6.011, 5.978, 7.218], [-3.163, 4.011, 9.442], [-6.04, 4.545, 9.351], [-5.672, 7.348, 9.325], [-0.443, 3.924, 9.502], [-2.393, 9.724, 9.351], [-0.884, 1.056, 9.465], [0.371, 9.123, 9.471], [-2.569, 6.806, 9.49], [2.516, 6.177, 9.432], [-4.035, 8.53, 10.715], [-3.665, 11.344, 10.745], [-4.833, 2.888, 10.852], [-4.407, 5.712, 10.814], [0.799, 2.147, 10.918], [-2.018, 2.527, 11.092], [-1.238, 8.129, 11.019], [1.181, 4.927, 11.002], [-1.624, 5.311, 11.137], [1.588, 7.739, 11.058], [-6.046, 4.515, 12.8], [-2.434, 9.726, 12.868], [2.865, 6.095, 12.832], [-5.642, 7.345, 12.879], [-2.917, 6.974, 12.858], [-0.801, 0.861, 12.903], [-3.274, 4.145, 12.924], [0.339, 9.366, 12.879], [0.001, 6.525, 12.905], [-0.379, 3.687, 12.902], [-1.645, 5.323, 14.703], [-4.041, 8.544, 14.741], [1.606, 7.738, 14.714], [-4.87, 2.909, 14.726], [0.811, 2.109, 14.727], [1.213, 4.921, 14.723], [-1.253, 8.141, 14.716], [-3.623, 11.345, 14.725], [-2.026, 2.504, 14.716], [-4.449, 5.719, 14.728], [-0.025, 6.529, 16.608], [-2.432, 9.735, 16.622], [-0.823, 0.899, 16.61], [-3.232, 4.126, 16.606], [-5.636, 7.326, 16.627], [-0.422, 3.729, 16.582], [-2.832, 6.917, 16.589], [2.784, 6.143, 16.596], [0.378, 9.331, 16.587], [-6.039, 4.524, 16.598], [-1.639, 5.318, 18.45], [-4.026, 8.532, 18.456], [1.581, 7.731, 18.467], [-4.85, 2.908, 18.444], [0.795, 2.11, 18.454], [1.181, 4.923, 18.457], [-1.226, 8.118, 18.451], [-3.626, 11.33, 18.466], [-2.033, 2.513, 18.449], [-4.431, 5.725, 18.458]]}}, {"contact_face": "(111)", "contact_strains_percent": [3.8, -0.1], "area_angstrom2": 80.5, "formula": "Ge78Nb16Rh52", "electron_barrier_eV": 0.62, "hole_barrier_eV": 0.03, "interface_energy_J_per_m2": 0.71, "depth_of_the_deepest_atom_whose_bonding_differs_from_the_bulks_angstrom": 4.2, "k_mesh": [6, 2, 1], "largest_force_eV_per_angstrom": 0.113, "relaxation_settled": true, "thickest_mixed_layer_angstrom": 2.6, "contact_atoms": 68, "contact_atoms_over_3.6_angstrom_from_the_semiconductors": 32, "structure_from_the_learned_potential": {"lattice_angstrom": [[4.013, 4.013, 0.0], [-12.04, 8.027, 0.0], [-0.564, -2.324, 34.03]], "species": ["Nb", "Nb", "Rh", "Rh", "Rh", "Nb", "Rh", "Rh", "Rh", "Rh", "Rh", "Rh", "Ge", "Nb", "Nb", "Rh", "Rh", "Rh", "Rh", "Rh", "Rh", "Rh", "Rh", "Rh", "Ge", "Ge", "Ge", "Ge", "Ge", "Ge", "Ge", "Ge", "Ge", "Ge", "Ge", "Ge", "Ge", "Ge", "Ge", "Ge", "Ge", "Ge", "Ge", "Ge", "Ge", "Ge", "Ge", "Ge", "Ge", "Ge", "Ge", "Ge", "Ge", "Ge", "Ge", "Ge", "Ge", "Ge", "Ge", "Ge", "Ge", "Ge", "Ge", "Ge", "Ge", "Ge", "Ge", "Ge", "Ge", "Ge", "Ge", "Ge", "Ge", "Ge", "Ge", "Ge", "Ge", "Ge", "Ge", "Ge", "Ge", "Ge", "Ge", "Ge", "Ge", "Ge", "Ge", "Ge", "Ge", "Ge", "Ge", "Rh", "Ge", "Ge", "Ge", "Ge", "Rh", "Rh", "Ge", "Rh", "Nb", "Rh", "Rh", "Ge", "Rh", "Nb", "Ge", "Ge", "Ge", "Ge", "Rh", "Rh", "Rh", "Rh", "Rh", "Rh", "Rh", "Rh", "Rh", "Nb", "Nb", "Nb", "Nb", "Nb", "Nb", "Rh", "Rh", "Rh", "Rh", "Rh", "Rh", "Rh", "Rh", "Rh", "Nb", "Nb", "Nb", "Rh", "Rh", "Rh", "Rh", "Rh", "Rh", "Rh", "Rh", "Rh"], "cartesian_positions_angstrom": [[-3.562, 4.734, -13.124], [1.851, 3.358, -13.049], [-0.847, 3.954, -13.191], [-2.88, 2.005, -13.142], [-6.225, 5.327, -13.121], [-8.932, 6.042, -12.969], [-1.564, 6.668, -13.126], [-4.228, 7.36, -13.06], [-0.24, 1.307, -13.096], [-7.589, 10.654, -13.034], [-9.622, 8.699, -13.04], [-6.928, 7.98, -13.028], [-0.438, 5.478, -11.179], [-5.714, 6.774, -10.983], [-11.297, 8.192, -10.989], [-2.339, 3.596, -10.99], [-3.683, 8.904, -10.873], [-5.058, 4.177, -10.875], [0.257, 2.859, -10.914], [-6.504, 9.495, -10.796], [-8.499, 7.627, -10.81], [2.173, 4.973, -10.784], [-3.028, 6.288, -10.766], [-9.145, 10.259, -10.708], [-3.406, 4.628, -9.106], [-8.879, 6.024, -9.071], [-1.302, 2.66, -9.017], [-2.47, 7.848, -8.875], [2.107, 3.634, -8.764], [-9.797, 8.706, -8.726], [-6.283, 7.912, -8.636], [-11.93, 8.058, -7.283], [0.077, 3.843, -7.243], [-4.207, 8.013, -7.112], [-8.08, 8.129, -7.02], [-4.499, 4.012, -7.06], [0.025, 1.951, -5.694], [-8.042, 6.025, -5.675], [-7.982, 10.148, -5.674], [-0.007, 5.946, -5.786], [-4.058, 6.003, -5.665], [-6.02, 10.033, -4.257], [-2.007, 6.02, -4.257], [-6.02, 6.02, -4.257], [2.007, 2.007, -4.257], [-2.007, 2.007, -4.257], [-10.033, 8.027, -2.838], [-2.007, 8.027, -2.838], [-6.02, 8.027, -2.838], [2.007, 4.013, -2.838], [-2.007, 4.013, -2.838], [-4.013, 8.027, -1.419], [0.0, 4.013, -1.419], [-4.013, 4.013, -1.419], [-8.027, 8.027, -1.419], [4.013, 4.013, -1.419], [-8.027, 6.02, 0.0], [0.0, 6.02, 0.0], [-4.013, 6.02, 0.0], [-8.027, 10.033, 0.0], [0.0, 2.007, 0.0], [-2.007, 6.02, 1.419], [2.007, 2.007, 1.419], [-2.007, 2.007, 1.419], [-6.02, 6.02, 1.419], [-6.02, 10.033, 1.419], [-2.007, 8.027, 2.838], [2.007, 4.013, 2.838], [-2.007, 4.013, 2.838], [-6.02, 8.027, 2.838], [-10.033, 8.027, 2.838], [0.0, 4.013, 4.257], [-8.027, 8.027, 4.257], [4.013, 4.013, 4.257], [-4.013, 4.013, 4.257], [-4.013, 8.027, 4.257], [-0.042, 6.019, 5.634], [-7.973, 10.04, 5.732], [0.078, 2.009, 5.654], [-4.085, 6.019, 5.714], [-8.092, 6.005, 5.715], [-1.997, 2.126, 6.924], [-2.023, 6.04, 7.077], [-6.123, 6.028, 7.171], [-9.986, 9.929, 7.139], [-6.033, 9.911, 7.274], [2.22, 4.191, 8.327], [-2.081, 7.983, 8.537], [-1.947, 4.008, 8.467], [-6.271, 7.903, 8.806], [-9.689, 7.915, 8.709], [1.785, 2.175, 9.697], [-4.08, 7.403, 9.894], [0.056, 3.992, 9.909], [-4.027, 4.131, 9.908], [-0.079, 0.603, 9.973], [-2.512, 1.962, 10.219], [-8.11, 8.368, 10.452], [-6.174, 5.976, 12.237], [0.129, 2.228, 11.928], [-3.613, 5.634, 12.053], [-7.33, 11.421, 11.929], [-0.582, 5.121, 12.082], [-9.325, 9.729, 12.093], [-3.975, 8.292, 12.16], [1.997, 4.32, 12.171], [-6.495, 8.915, 12.174], [-1.458, 7.44, 12.242], [-2.138, 3.174, 12.283], [-8.743, 6.765, 12.122], [-8.187, 8.414, 14.19], [-4.815, 5.018, 14.31], [-8.864, 11.08, 14.235], [-1.489, 1.712, 14.262], [0.515, 3.736, 14.245], [-2.197, 4.477, 14.31], [-2.87, 7.076, 14.361], [-6.167, 10.414, 14.269], [-7.497, 5.802, 14.357], [1.105, 0.973, 14.297], [-5.456, 7.709, 14.471], [-0.12, 6.353, 14.461], [-6.424, 4.644, 16.569], [-1.021, 3.301, 16.536], [-7.73, 9.948, 16.488], [-5.07, 9.29, 16.538], [-3.697, 3.939, 16.53], [1.649, 2.573, 16.451], [-7.08, 7.303, 16.554], [-1.695, 5.975, 16.533], [-0.349, 0.588, 16.479], [-4.406, 6.59, 16.564], [0.992, 5.267, 16.508], [-9.725, 7.944, 16.492], [-3.253, 5.448, 18.751], [2.08, 4.098, 18.7], [-8.63, 6.804, 18.752], [-5.947, 6.166, 18.777], [-0.572, 4.814, 18.716], [-7.262, 11.5, 18.725], [-3.932, 8.163, 18.755], [-2.559, 2.793, 18.704], [-9.27, 9.475, 18.716], [-1.236, 7.506, 18.732], [0.116, 2.138, 18.679], [-6.608, 8.834, 18.769]]}, "structure_relaxed_in_r2scan": {"lattice_angstrom": [[4.013, 4.013, 0.0], [-12.04, 8.027, 0.0], [-0.556, -2.316, 34.002]], "species": ["Nb", "Nb", "Rh", "Rh", "Rh", "Nb", "Rh", "Rh", "Rh", "Rh", "Rh", "Rh", "Ge", "Nb", "Nb", "Rh", "Rh", "Rh", "Rh", "Rh", "Rh", "Rh", "Rh", "Rh", "Ge", "Ge", "Ge", "Ge", "Ge", "Ge", "Ge", "Ge", "Ge", "Ge", "Ge", "Ge", "Ge", "Ge", "Ge", "Ge", "Ge", "Ge", "Ge", "Ge", "Ge", "Ge", "Ge", "Ge", "Ge", "Ge", "Ge", "Ge", "Ge", "Ge", "Ge", "Ge", "Ge", "Ge", "Ge", "Ge", "Ge", "Ge", "Ge", "Ge", "Ge", "Ge", "Ge", "Ge", "Ge", "Ge", "Ge", "Ge", "Ge", "Ge", "Ge", "Ge", "Ge", "Ge", "Ge", "Ge", "Ge", "Ge", "Ge", "Ge", "Ge", "Ge", "Ge", "Ge", "Ge", "Ge", "Ge", "Rh", "Ge", "Ge", "Ge", "Ge", "Rh", "Rh", "Ge", "Rh", "Nb", "Rh", "Rh", "Ge", "Rh", "Nb", "Ge", "Ge", "Ge", "Ge", "Rh", "Rh", "Rh", "Rh", "Rh", "Rh", "Rh", "Rh", "Rh", "Nb", "Nb", "Nb", "Nb", "Nb", "Nb", "Rh", "Rh", "Rh", "Rh", "Rh", "Rh", "Rh", "Rh", "Rh", "Nb", "Nb", "Nb", "Rh", "Rh", "Rh", "Rh", "Rh", "Rh", "Rh", "Rh", "Rh"], "cartesian_positions_angstrom": [[-3.586, 4.733, -13.105], [1.814, 3.376, -13.053], [-0.879, 3.947, -13.177], [-2.869, 2.014, -13.163], [-6.271, 5.338, -13.112], [-8.96, 6.03, -12.978], [-1.555, 6.709, -13.106], [-4.225, 7.38, -13.022], [-0.232, 1.327, -13.091], [-7.63, 10.663, -12.982], [-9.623, 8.711, -13.024], [-6.943, 7.984, -13.03], [-0.425, 5.484, -11.197], [-5.72, 6.79, -10.977], [-11.277, 8.208, -10.984], [-2.402, 3.565, -10.994], [-3.719, 8.918, -10.813], [-5.07, 4.232, -10.857], [0.23, 2.858, -10.899], [-6.55, 9.475, -10.828], [-8.531, 7.619, -10.819], [2.193, 4.96, -10.788], [-3.045, 6.281, -10.745], [-9.175, 10.25, -10.668], [-3.406, 4.616, -9.084], [-9.032, 6.044, -9.083], [-1.294, 2.734, -9.029], [-2.48, 7.843, -8.861], [2.113, 3.69, -8.746], [-9.776, 8.677, -8.699], [-6.208, 7.889, -8.608], [-11.944, 8.054, -7.271], [0.084, 3.863, -7.212], [-4.143, 8.01, -7.083], [-8.035, 8.102, -7.026], [-4.503, 3.995, -7.038], [0.024, 1.957, -5.686], [-8.034, 6.013, -5.661], [-7.979, 10.133, -5.677], [-0.008, 5.95, -5.755], [-4.06, 5.993, -5.652], [-6.02, 10.033, -4.257], [-2.007, 6.02, -4.257], [-6.02, 6.02, -4.257], [2.007, 2.007, -4.257], [-2.007, 2.007, -4.257], [-10.033, 8.027, -2.838], [-2.007, 8.027, -2.838], [-6.02, 8.027, -2.838], [2.007, 4.013, -2.838], [-2.007, 4.013, -2.838], [-4.013, 8.027, -1.419], [0.0, 4.013, -1.419], [-4.013, 4.013, -1.419], [-8.027, 8.027, -1.419], [4.013, 4.013, -1.419], [-8.027, 6.02, 0.0], [0.0, 6.02, 0.0], [-4.013, 6.02, 0.0], [-8.027, 10.033, 0.0], [0.0, 2.007, 0.0], [-2.007, 6.02, 1.419], [2.007, 2.007, 1.419], [-2.007, 2.007, 1.419], [-6.02, 6.02, 1.419], [-6.02, 10.033, 1.419], [-2.007, 8.027, 2.838], [2.007, 4.013, 2.838], [-2.007, 4.013, 2.838], [-6.02, 8.027, 2.838], [-10.033, 8.027, 2.838], [0.0, 4.013, 4.257], [-8.027, 8.027, 4.257], [4.013, 4.013, 4.257], [-4.013, 4.013, 4.257], [-4.013, 8.027, 4.257], [-0.068, 6.01, 5.624], [-7.959, 10.039, 5.727], [0.093, 2.005, 5.639], [-4.08, 6.013, 5.707], [-8.08, 6.0, 5.696], [-1.998, 2.097, 6.868], [-2.036, 6.001, 7.093], [-6.115, 6.013, 7.143], [-9.978, 9.954, 7.147], [-6.021, 9.896, 7.267], [2.222, 4.238, 8.358], [-2.088, 7.967, 8.521], [-1.941, 3.928, 8.456], [-6.251, 7.883, 8.778], [-9.575, 7.925, 8.62], [1.83, 2.184, 9.692], [-4.069, 7.397, 9.892], [0.049, 3.946, 9.899], [-4.069, 4.141, 9.916], [-0.086, 0.704, 9.996], [-2.638, 2.004, 10.221], [-8.08, 8.413, 10.401], [-6.175, 6.006, 12.221], [0.179, 2.254, 11.988], [-3.616, 5.693, 12.03], [-7.355, 11.428, 11.906], [-0.609, 5.126, 12.07], [-9.262, 9.733, 12.102], [-3.9, 8.308, 12.142], [1.98, 4.33, 12.135], [-6.448, 8.929, 12.154], [-1.466, 7.456, 12.252], [-2.13, 3.171, 12.294], [-8.733, 6.845, 12.16], [-8.206, 8.427, 14.175], [-4.831, 5.041, 14.283], [-8.857, 11.106, 14.244], [-1.475, 1.723, 14.222], [0.511, 3.767, 14.246], [-2.196, 4.511, 14.283], [-2.869, 7.098, 14.365], [-6.203, 10.402, 14.277], [-7.523, 5.769, 14.35], [1.124, 1.009, 14.332], [-5.466, 7.729, 14.456], [-0.141, 6.366, 14.463], [-6.419, 4.663, 16.56], [-1.029, 3.317, 16.52], [-7.733, 9.966, 16.498], [-5.072, 9.31, 16.529], [-3.706, 3.953, 16.516], [1.65, 2.593, 16.459], [-7.077, 7.309, 16.535], [-1.704, 5.972, 16.522], [-0.35, 0.595, 16.456], [-4.4, 6.592, 16.54], [0.998, 5.292, 16.498], [-9.716, 7.955, 16.485], [-3.256, 5.464, 18.742], [2.09, 4.118, 18.692], [-8.619, 6.815, 18.728], [-5.949, 6.182, 18.765], [-0.571, 4.829, 18.704], [-7.257, 11.508, 18.719], [-3.927, 8.178, 18.734], [-2.568, 2.819, 18.703], [-9.279, 9.486, 18.711], [-1.243, 7.516, 18.728], [0.097, 2.149, 18.673], [-6.622, 8.839, 18.761]]}}], "notes_on_the_results": {"notes": ["in 2 of its 4 cells the two crystals have mixed, so the interface isn't abrupt: the barrier there is that of the mixed layer found, and not of the contact's own crystal and face, and the interface energy includes the heat of that reaction, as far as this thin cell and short search let it go", "the search could add or remove atoms at the chemical potentials given, as if from a reservoir, and the interface energy includes what that gained; had the two crystals been their only source, with pure elements left over, the same cells would give 0.79 J/m², or less if those elements reacted in turn"]}, "run_times": ["structure search with the learned potential PET-MAD, 4 runs (116 to 150 atoms): 712 to 1,198 s each on 16 vCPUs (AMD EPYC).", "r²SCAN relaxation in our DFT code, 4 runs (116 to 150 atoms): 104 to 232 s each on 16 vCPUs (AMD EPYC, Intel Xeon).", "r²SCAN single point in our DFT code (134 atoms): 1,038 s on 16 vCPUs (Intel Xeon).", "r²SCAN single point in our DFT code, 2 runs (116 to 146 atoms): 218 to 228 s each on 16 vCPUs (AMD EPYC, Intel Xeon).", "r²SCAN single point in our DFT code (150 atoms): 282 s on 60 vCPUs (Intel Xeon)."]}